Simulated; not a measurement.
{"formula": "Cu2O", "space_group": "Pn-3m", "property": "a dopant's or impurity's charge states, levels and formation energy", "of": {"defect": "interstitial W"}, "series": ["Guests between the atoms in Cu2O (Pn-3m)", "W between the atoms in different crystals"], "results": {"r²SCAN": {"method": {"name": "r²SCAN supercell at one k-point, searched from several starting structures in PBEsol, corrected for its size, and set against HSE06's band edges", "program": "VASP 6.6.1 for the supercells and the alignment of the band edges, and our DFT code for the host's permittivities, gap in HSE06 and competing phases, with our own scripts for the search, the relaxations and the size correction", "known_error": "As it's run here, against 10 measured levels of interstitials (all in Si or Ge), this method was 0.08 eV off on average, or 7% of the gap (18% at worst), where guessing mid-gap is 27% off. Any that it didn't find in the gap (2) count as at its edge. That passed our mark. As it's run here, against 33 measured levels of 4d and 5d metals on a site (21 in Si or Ge), this method was 0.18 eV off on average, or 14% of the gap (35% at worst), and mostly too high, where guessing mid-gap is 26% off. Any that it didn't find in the gap (5) count as at its edge. That passed our mark. The tests of the method as it's run here weren't blind: the calculation, and our rules for which values count, were refined after results on those cases had been seen, though nothing was fitted to them. Formation energies were checked only for 8 interstitial 3d metals in Si, and were 0.43 eV (16%) from measured ones on average, and mostly too low.", "formation_energies": "They are VASP's, and aren't shifted to our DFT code's, since no repeat in that code gave one. Only one of the host's elements is set by our DFT code's formation energy of the host. VASP's PAW files here are lighter, and on 247 binary compounds such files' formation energies differed from our DFT code's by 2% on average, but by up to 0.6 eV an ion in oxides."}, "values": {"stable_charges": null, "transition_levels": null, "formation_energy_with_fermi_level_at_valence_band_top_eV": null, "formation_energy_with_fermi_level_in_mid_gap_eV": null}}, "HSE06": {"method": {"name": "HSE06 supercell at one k-point, with the atoms relaxed from where r²SCAN left them after a search in PBEsol, and corrected for its size", "program": "Our DFT code, after the semilocal runs in VASP 6.6.1, with our own scripts for the search, the relaxations and the size correction", "known_error": "As it's run here, against 9 measured levels of interstitials (all in Si or Ge), this method was 0.13 eV off on average, or 12% of the gap (28% at worst), where guessing mid-gap is 26% off. Any that it didn't find in the gap (2) count as at its edge. That missed our pass mark, since it lacked over a fifth of the levels. It gave no value for 1 more. As it's run here, against 33 measured levels of 4d and 5d metals on a site (21 in Si or Ge), this method was 0.12 eV off on average, or 10% of the gap (32% at worst), and mostly too high, where guessing mid-gap is 26% off. Any that it didn't find in the gap (6) count as at its edge. That passed our mark. The tests of the method as it's run here weren't blind: the calculation, and our rules for which values count, were refined after results on those cases had been seen, though nothing was fitted to them."}, "values": {"stable_charges": null, "transition_levels": null}}, "DD-RSH-CAM": {"method": {"name": "DD-RSH-CAM supercell at one k-point, with the atoms relaxed from where r²SCAN left them after a search in PBEsol, and also from where the other hybrid did, and corrected for its size", "program": "Our DFT code, after the semilocal runs in VASP 6.6.1, with our own scripts for the search, the relaxations and the size correction", "known_error": "As it's run here, against 9 measured levels of interstitials (all in Si or Ge), this method was 0.23 eV off on average, or 20% of the gap (54% at worst), and mostly too high, where guessing mid-gap is 26% off. Any that it didn't find in the gap (2) count as at its edge. That missed our pass mark, since it lacked over a fifth of the levels. It gave no value for 1 more. As it's run here, against 31 measured levels of 4d and 5d metals on a site (21 in Si or Ge), this method was 0.17 eV off on average, or 13% of the gap (32% at worst), and mostly too high, where guessing mid-gap is 25% off. Any that it didn't find in the gap (6) count as at its edge. That passed our mark. It gave no value for 2 more. The tests of the method as it's run here weren't blind: the calculation, and our rules for which values count, were refined after results on those cases had been seen, though nothing was fitted to them."}, "values": {"stable_charges": null, "transition_levels": null}}}, "agreement": "No functional gave this defect settled charges or levels, so there are none to compare.", "explaining_quantities": {"about": "These are for the first supercell, and the charges that came out stable, except those whose energy is only an estimate. Each functional relaxes from the last one's structure, and stops once it's predicted to gain under 8 meV more (16 in r²SCAN, after its first step), so distances may be a few hundredths of an Å off its own minimum, or still the last one's. One k-point can split bonds that should be equal, by as much as 6% for a soft centre in a narrow gap, and so a splitting of that size doesn't show a real distortion. A guest's move off its site may be false too. Orbitals are Kohn–Sham ones at the supercell's one k-point, which misses the band edges, and count from that functional's own valence-band top with no correction for the cell's charge, so they aren't transition levels. The nearest atoms needn't all be bonded.", "host_band_edges_on_r²SCAN's_structure_with_the_mean_potentials_aligned": {"r²SCAN": {"valence_band_top_eV": 0.0, "conduction_band_bottom_eV": 0.79}, "HSE06": {"valence_band_top_eV": -0.82, "conduction_band_bottom_eV": 1.21}}, "r²SCAN": {"moments_and_shares": "within VASP's atomic spheres", "by_charge": {"+3": {"is_settled": false, "nearest_atoms_Å": {"O": [1.86, 1.97, 2.04], "Cu": [2.48]}, "largest_move_of_a_host_atom_Å": 2.0, "the_cell's_moment_μB": 1, "moment_on_the_guest_μB": 0.64, "highest_filled_orbital": {"eV": -0.21, "percent_on_the_guest": 6}, "lowest_empty_orbital": {"eV": 0.43, "percent_on_the_guest": 42}}, "+1": {"is_settled": false, "nearest_atoms_Å": {"O": [1.87, 1.99], "Cu": [2.51, 2.52]}, "largest_move_of_a_host_atom_Å": 1.03, "the_cell's_moment_μB": 1, "moment_on_the_guest_μB": 0.5, "highest_filled_orbital": {"eV": -0.02, "percent_on_the_guest": 25}, "lowest_empty_orbital": {"eV": 0.42, "percent_on_the_guest": 28}}, "0": {"is_settled": false, "nearest_atoms_Å": {"O": [1.85, 1.99], "Cu": [2.48, 2.53]}, "largest_move_of_a_host_atom_Å": 1.1, "the_cell's_moment_μB": 0, "highest_filled_orbital": {"eV": 0.25, "percent_on_the_guest": 27}, "lowest_empty_orbital": {"eV": 1.03, "percent_on_the_guest": 16}}}}, "HSE06": {"moments_and_shares": "Hirshfeld's and Voronoi's, in our DFT code", "by_charge": {"+3": {"is_settled": false, "nearest_atoms_Å": {"O": [1.82, 1.95, 1.99], "Cu": [2.54]}, "largest_move_of_a_host_atom_Å": 2.0, "the_cell's_moment_μB": 1, "moment_on_the_guest_μB": 0.69, "highest_filled_orbital": {"eV": -0.17, "percent_on_the_guest": 2}, "lowest_empty_orbital": {"eV": 1.39, "percent_on_the_guest": 39}}, "+1": {"is_settled": false, "nearest_atoms_Å": {"O": [1.84, 1.96], "Cu": [2.48, 2.56]}, "largest_move_of_a_host_atom_Å": 0.99, "the_cell's_moment_μB": 1, "moment_on_the_guest_μB": 0.56, "highest_filled_orbital": {"eV": 0.17, "percent_on_the_guest": 28}, "lowest_empty_orbital": {"eV": 1.35, "percent_on_the_guest": 26}}, "0": {"is_settled": false, "nearest_atoms_Å": {"O": [1.81, 1.97], "Cu": [2.46, 2.54]}, "largest_move_of_a_host_atom_Å": 1.08, "the_cell's_moment_μB": 0, "highest_filled_orbital": {"eV": 0.5, "percent_on_the_guest": 29}, "lowest_empty_orbital": {"eV": 2.13, "percent_on_the_guest": 18}}}}, "DD-RSH-CAM": {"moments_and_shares": "Hirshfeld's and Voronoi's, in our DFT code", "by_charge": {"+3": {"is_settled": false, "nearest_atoms_Å": {"O": [1.85, 1.93, 1.95], "Cu": [2.49]}, "largest_move_of_a_host_atom_Å": 1.86, "the_cell's_moment_μB": 1, "moment_on_the_guest_μB": 1.23, "highest_filled_orbital": {"eV": 0.97, "percent_on_the_guest": 1}, "lowest_empty_orbital": {"eV": 2.78, "percent_on_the_guest": 18}}, "+1": {"is_settled": false, "nearest_atoms_Å": {"O": [1.83, 1.93], "Cu": [2.5, 2.57]}, "largest_move_of_a_host_atom_Å": 0.98, "the_cell's_moment_μB": 1, "moment_on_the_guest_μB": 0.67, "highest_filled_orbital": {"eV": 0.82, "percent_on_the_guest": 15}, "lowest_empty_orbital": {"eV": 2.21, "percent_on_the_guest": 24}}, "0": {"is_settled": false, "nearest_atoms_Å": {"O": [1.79, 1.94], "Cu": [2.46, 2.56]}, "largest_move_of_a_host_atom_Å": 1.07, "the_cell's_moment_μB": 0, "highest_filled_orbital": {"eV": 0.7, "percent_on_the_guest": 36}, "lowest_empty_orbital": {"eV": 2.67, "percent_on_the_guest": 14}}}}}, "structure": {"host": {"relaxed_in": "r²SCAN", "relaxed_by": "our DFT code", "origin_choice": 2, "cell": {"a": 4.247}, "sites": [["Cu", "4b", 0, 0, 0], ["O", "2a", 0.25, 0.25, 0.25]], "starting_structure": "a measured one from the Crystallography Open Database"}, "defect_in_r²SCAN": {"supercell_vectors_Å": [[0.0, -4.247, -8.493], [-8.493, 0.0, 4.247], [-4.247, 8.493, 0.0]], "the_16_nearest_atoms_from_the_guest_by_charge_Å": {"+3, not settled": [["O", -0.74, 0.55, 1.62], ["O", 0.5, 1.78, -0.68], ["O", 0.79, -1.63, -0.94], ["Cu", -2.14, -1.15, -0.5], ["Cu", -2.27, 1.13, -0.11], ["Cu", 2.35, -1.09, 0.16], ["Cu", -0.36, -1.0, -2.41], ["Cu", 0.07, -0.8, 2.57], ["Cu", 1.82, 1.16, -1.86], ["Cu", -0.26, -2.87, 0.05], ["O", 3.07, 0.12, 1.41], ["Cu", 2.0, 1.23, 2.44], ["Cu", 1.63, 3.0, 0.22], ["Cu", -0.48, 2.99, -1.74], ["Cu", -2.25, 1.3, 2.35], ["O", -1.56, 0.13, -3.28]], "+1, not settled": [["O", -0.04, -1.36, -1.29], ["O", -1.11, 1.16, 1.18], ["Cu", 1.42, -1.41, 1.52], ["Cu", 2.47, 0.4, 0.24], ["Cu", 1.33, 1.5, -1.57], ["Cu", -0.74, -0.01, -2.43], ["Cu", -0.65, -2.48, 0.12], ["Cu", -0.19, 0.27, 2.67], ["Cu", -0.33, 2.67, 0.18], ["Cu", -2.68, 0.34, 0.26], ["Cu", 1.97, -1.17, -1.56], ["O", 0.7, 3.46, -1.15], ["O", 0.99, -0.89, 3.54], ["O", 3.04, 1.64, 1.58], ["Cu", -2.63, -2.02, -1.88], ["O", -3.64, -0.87, -0.78]], "0, not settled": [["O", -0.09, -1.35, -1.26], ["O", -1.08, 1.18, 1.19], ["Cu", 2.41, 0.49, 0.32], ["Cu", 1.45, -1.39, 1.53], ["Cu", -0.54, -2.46, 0.3], ["Cu", -0.65, 0.09, -2.45], ["Cu", 1.28, 1.58, -1.55], ["Cu", 1.98, -1.12, -1.45], ["Cu", -0.14, 0.31, 2.68], ["Cu", -0.31, 2.71, 0.24], ["Cu", -2.69, 0.41, 0.32], ["Cu", -2.6, -1.98, -1.83], ["O", -3.61, -0.82, -0.74], ["O", 0.72, 3.58, -1.03], ["O", 1.09, -0.79, 3.57], ["O", -1.65, 1.5, -3.16]]}}}, "notes": {"on all the methods": ["Charges from +4 to 0 were calculated, in a supercell of 54 atoms whose images lie 9.5 Å apart. There, at one mean-value k-point, away from Γ, VASP relaxed 16 defect structures with PBEsol, and then, with r²SCAN, the best at each charge that the defect held. A relaxation stops, often at its first step in the second functional, once it is predicted to gain under 4 meV more in the first or 8 meV in the second (16 after its first step), and that gain is counted. One that runs out of steps may have up to 50 meV left. The size correction (after Kumagai and Oba) uses a static permittivity of 9.2.", "Only its likeliest places were calculated, so a lower one may have been missed.", "A guest that takes a host atom's site, and leaves that atom between the others, can count as this defect too, but the search often misses such forms. The values aren't compared with those of the two as separate defects, which may cost less.", "Only the nearest neighbours are listed, so longer bonds may be left out.", "Every value leaves out spin–orbit coupling, which in r²SCAN narrows the host's gap by 0.09 eV (11%). It is strong in the 5d shell of W, so any level or spin that involves that shell is less sure.", "The host was relaxed with its symmetry kept. On a coarser k-mesh that both codes took, VASP's gap with the supercell's PAW files differs from our DFT code's in HSE06 by +0.007 eV (+0.4%), and in DD-RSH-CAM by +0.018 eV (+0.8%).", "DD-RSH-CAM's share of exact exchange comes from the electronic permittivity in r²SCAN, and wasn't made self-consistent. Fitted to the screening in the random-phase approximation on r²SCAN's bands, its inverse range is 1.37 Å⁻¹.", "The search can miss a lower structure. In the quickest 59 settled defects of a random sample, twelve further random starting structures at each charge that they held lowered the least energy at some Fermi level by over 0.1 eV in 8, in r²SCAN's first supercell, and by up to 1.3 eV (26% of that gap). This record's search had no such random structures.", "To scale any error here, 0.1 eV is 4.9% of this crystal's gap in HSE06. The tests and other runs of ours that the methods' notes cite mostly used earlier builds of the programs."], "on r²SCAN": ["The band edges are HSE06's, by our DFT code, 2.0 eV apart, with the top placed by VASP. Aligned by the mean electrostatic potential, HSE06's valence-band top lies 0.82 eV below r²SCAN's, and its conduction-band bottom 0.42 eV above r²SCAN's, whose gap is 0.79 eV with the supercell's settings. Unless it is said below, a deep level stays put while those edges move, so its depth changes by that edge's shift.", "The defect's levels aren't settled, since at a charge of +2 a rearrangement reached the far half of the cell. Started from the same rearrangement, the perfect supercell gains nothing that matters in PBEsol, so the rearrangement is the defect's own, and reaches too far for this cell.", "The study goes on without counting those runs of the defect, so none of the numbers below is settled. As the Fermi level rises through the gap, the defect's charge goes from +3 to +1, then 0. (+3/+1) lies 0.43 eV above the valence-band top and 1.60 eV below the conduction-band bottom. It takes more than one electron at once (negative U), and there the charge +2 lies 0.71 eV higher. (+1/0) lies 0.99 eV above the valence-band top and 1.04 eV below the conduction-band bottom.", "At a charge of +3, with one unpaired electron and 64% of the atoms' spin on one W, it has 3 O at 1.86 to 2.04 Å, and one Cu atom has moved 2.0 Å away from it. At a charge of +1, with one unpaired electron and 49% of the atoms' spin on one W, it has 2 O at 1.87 to 1.99 Å, and 3 Cu atoms have moved 0.8 to 1.0 Å off their sites. At a charge of 0, it has 2 O at 1.85 to 1.99 Å, and one O atom has moved 1.1 Å off its site.", "Formation energy, not settled: 8.61 eV with the Fermi level in mid-gap (6.75 eV at the valence-band top and 8.61 eV at the conduction-band bottom), under the conditions of growth that favour the defect most, with a chemical potential, counted from the element at 0 K, of −4.55 eV for W, in equilibrium with elemental Cu, solid CuO from the Materials Project and solid WO₃ from the Materials Project. These energies put the crystal 34 meV per atom above its competing phases of other formulas, so it is taken as level with them, which narrows the chemical potentials' range or fixes them.", "At a charge of +1 the defect can capture an electron from the conduction-band bottom, which frees 1.04 eV. Its luminescence isn't settled, since its levels aren't, so these numbers are only for information. The atoms then move, by 3.0 amu^½ Å in mass-weighted distance, and give 0.11 eV to phonons, so the emission peaks at 0.93 eV. Of that relaxation, 0.02 eV is the correction for the cell's size, mostly for the ions' polarisation beyond it. The motion and its forces are only those within the cell. By the forces that set off that motion, the phonons' mean energy is 30 meV, and so the Huang–Rhys factor is 3.6. That makes the band 0.13 eV wide at half its height in the cold, and 0.19 eV at 300 K. The two states' parabolas cross 2.0 eV up, which is the classical barrier to capture without light. Any error in HSE06's gap passes into these energies.", "At a charge of +4, +2 and 0 at least one starting structure didn't settle, or moved atoms too far out for this cell, and is left out. Where W has a partly filled d or f shell, its levels are less sure, since r²SCAN misplaces such a shell. No run was made at a negative charge, since the search stops where PBEsol shows no level of the defect's own for more electrons, so such a state isn't ruled out.", "These further numbers aren't settled. Another state at a charge of +2 isn't counted, since a rearrangement reached the far half of the cell. If it is counted, then by r²SCAN's own states, at +4, +3, +2, +1 and 0, (+2/0) lies 0.96 eV below the conduction-band bottom. The formation energy in mid-gap is then 8.50 eV, under the conditions of growth that favour the defect most.", "The chemical potentials rest on energies at 0 K in r²SCAN, by our DFT code, of the elements, the host and any competing phases, each relaxed within its symmetry and searched for lower magnetic states in small cells. Those phases were picked from lists of known and predicted crystals by earlier calculations and learned potentials' estimates, so one may have been missed. Unmeasured cells that seem to be only the host with a little of the guest weren't counted.", "At a charge of +3 it has pushed one Cu so far that it may have taken that atom's site, and left that atom as the interstitial. The two may then cost less apart."], "on HSE06": ["The defect's levels aren't settled, since at a charge of +2 a rearrangement reached the far half of the cell. Started from the same rearrangement, the perfect supercell gains nothing that matters in PBEsol, so the rearrangement is the defect's own, and reaches too far for this cell. The study goes on without counting those runs of the defect, so none of the numbers below is settled.", "Our DFT code then relaxed the perfect cell and six of the defect's structures in HSE06, on the same lattice. The perfect cell's atoms moved by up to 0.01 Å, which gained 0.01 eV, and the defect's structures were given the same moves beforehand. The valence-band top is the perfect cell's highest level, moved by HSE06's step from its k-point to the true top, and the gap of 2.0 eV is HSE06's by our DFT code.", "At each structure's end our DFT code searched for a lower electronic state, with the net spin free. The atoms were held in that search, so it can miss a state that is lower only once they have moved. For the states that count it found none more than 0.03 eV lower.", "As the Fermi level rises through the gap, the defect's charge goes from +3 to +1, then 0. (+3/+1) lies 0.43 eV above the valence-band top and 1.60 eV below the conduction-band bottom. It takes more than one electron at once (negative U), and there the charge +2 lies 0.35 eV higher. (+1/0) lies 0.75 eV above the valence-band top and 1.28 eV below the conduction-band bottom.", "Counting from the valence-band top, the study from r²SCAN's energies, in the same gap, has (+3/+1) at 0.43 eV; (+1/0) at 0.99 eV.", "At a charge of +3, with one unpaired electron and 65% of the atoms' spin on one W, it has 3 O at 1.82 to 1.99 Å, and one Cu atom has moved 2.0 Å away from it. At a charge of +1, with one unpaired electron and 51% of the atoms' spin on one W, it has 2 O at 1.84 to 1.96 Å, and 4 Cu atoms have moved 0.7 to 1.0 Å off their sites. At a charge of 0, it has 2 O at 1.81 to 1.97 Å, and one O atom has moved 1.1 Å off its site.", "The defect's own relaxation in HSE06 gained 0.21 eV at +4, 0.13 eV at +3, 0.11 eV at +2, 0.15 eV at +1 and 0.16 eV at 0.", "At a charge of +3 the defect can capture an electron from the conduction-band bottom, which frees 1.25 eV. Its luminescence isn't settled, since with the atoms held the charge of +2 came out below its relaxed state, so these numbers are only for information. The relaxation is −0.57 eV within the cell, and −0.57 eV with the correction for its size, which would put the emission's peak at 1.83 eV. This capture is at the level (+3/+2), 0.78 eV above the valence-band top and 1.25 eV below the conduction-band bottom. That isn't among the levels above, since the state at a charge of +2 misses being stable by 0.35 eV where it comes nearest. In that state, with two unpaired electrons and 77% of the atoms' spin on one W, it has 2 O at 1.92 Å.", "At a charge of +4, +2 and 0 at least one starting structure didn't settle, or moved atoms too far out for this cell, and is left out. Where W has a partly filled d or f shell, its levels are less sure, since its starting structures and spins come from semilocal functionals, and a hybrid too can misplace such a shell. No run was made at a negative charge, since the search stops where PBEsol shows no level of the defect's own for more electrons, so such a state isn't ruled out.", "These further numbers aren't settled. Another state at a charge of +2 isn't counted, since a rearrangement reached the far half of the cell before the hybrid's own relaxation. If it is counted, then by HSE06's own states, at +4, +3, +2, +1 and 0, (+2/0) lies 0.99 eV above the valence-band top.", "At a charge of +3 it has pushed one Cu so far that it may have taken that atom's site, and left that atom as the interstitial. The two may then cost less apart."], "on DD-RSH-CAM": ["The defect's levels aren't settled, since at a charge of +2 a rearrangement reached the far half of the cell. Started from the same rearrangement, the perfect supercell gains nothing that matters in PBEsol, so the rearrangement is the defect's own, and reaches too far for this cell. The study goes on without counting those runs of the defect, so none of the numbers below is settled.", "Our DFT code then relaxed the perfect cell and seven of the defect's structures in DD-RSH-CAM, on the same lattice. The perfect cell's atoms moved by up to 0.01 Å, which gained 0.01 eV, and the defect's structures were given the same moves beforehand. The valence-band top is the perfect cell's highest level, moved by DD-RSH-CAM's step from its k-point to the true top, and the gap of 2.3 eV is DD-RSH-CAM's by our DFT code. DD-RSH-CAM's share of exact exchange falls from 100% at short range to 12% at long range, which is the inverse of the crystal's electronic permittivity, and is half way between at 0.3 Å. In our tests DD-RSH-CAM gives Cu₂O its measured gap, but makes those of CuCl, CuBr and CuI 0.5 to 0.8 eV too wide.", "At each structure's end our DFT code searched for a lower electronic state, with the net spin held, since that search didn't finish in the perfect cell. The atoms were held in that search, so it can miss a state that is lower only once they have moved. For the states that count it found none more than 0.03 eV lower.", "At a charge of +3 the defect was also relaxed from the structure and spin that it has in HSE06, which gave no clearly lower state that it holds tightly.", "As the Fermi level rises through the gap, the defect's charge goes from +3 to +1, then 0. (+3/+1) lies 1.48 eV above the valence-band top and 0.86 eV below the conduction-band bottom. It takes more than one electron at once (negative U), and there the charge +2 lies 0.20 eV higher. (+1/0) lies 1.58 eV above the valence-band top and 0.76 eV below the conduction-band bottom.", "Counting from the valence-band top, the study from r²SCAN's energies, in HSE06's gap of 2.0 eV, has (+3/+1) at 0.43 eV; (+1/0) at 0.99 eV. That puts (+3/+1) 1.60 eV and (+1/0) 1.04 eV below HSE06's conduction-band bottom.", "At a charge of +3, with one unpaired electron, it has 3 O at 1.85 to 1.95 Å, and one Cu atom has moved 1.9 Å away from it. At a charge of +1, with one unpaired electron, it has 2 O at 1.83 to 1.93 Å, and one O atom has moved 1.0 Å off its site. At a charge of 0, it has 2 O at 1.79 to 1.94 Å, and one O atom has moved 1.1 Å off its site.", "The defect's own relaxation in DD-RSH-CAM gained 0.55 eV at +4, 0.47 eV at +3, 0.30 eV at +2, 0.44 eV at +1 and 0.42 eV at 0.", "At a charge of +1 the defect can capture a hole from the valence-band top, which frees 1.28 eV. Its luminescence isn't settled, since with the atoms held the charge of +2 came out below its relaxed state, so these numbers are only for information. The relaxation is 0.11 eV within the cell, and −0.12 eV with the correction for its size, which would put the emission's peak at 1.40 eV. This capture is at the level (+2/+1), 1.28 eV above the valence-band top and 1.06 eV below the conduction-band bottom. That isn't among the levels above, since the state at a charge of +2 misses being stable by 0.20 eV where it comes nearest. In that state, with two unpaired electrons, it has 2 O at 1.88 Å.", "At a charge of +4, +2 and 0 at least one starting structure didn't settle, or moved atoms too far out for this cell, and is left out. Where W has a partly filled d or f shell, its levels are less sure, since its starting structures and spins come from semilocal functionals, and a hybrid too can misplace such a shell. No run was made at a negative charge, since the search stops where PBEsol shows no level of the defect's own for more electrons, so such a state isn't ruled out.", "These further numbers aren't settled. Another state at a charge of +2 isn't counted, since a rearrangement reached the far half of the cell before the hybrid's own relaxation. If it is counted, then by DD-RSH-CAM's own states, at +4, +3, +2, +1 and 0, the uncounted state at a charge of +2 misses being stable by 0.30 eV."]}, "run_times": ["HSE06 single point, with a search for lower states, in our DFT code, 2 runs (54 to 55 atoms): 329 to 1,024 s each on 8 vCPUs (AMD EPYC, Intel Xeon).", "HSE06 relaxation, with a search for lower states, in our DFT code, 7 runs (54 to 55 atoms): 165 to 1,516 s each on 8 vCPUs (AMD EPYC, Intel Xeon).", "HSE06 band edges of the host in our DFT code (6 atoms): 7 s on 16 vCPUs (AMD EPYC).", "DD-RSH-CAM single point, with a search for lower states, in our DFT code, 2 runs (54 to 55 atoms): 1,674 to 2,139 s each on 8 vCPUs (AMD EPYC).", "DD-RSH-CAM relaxation, with a search for lower states, in our DFT code, 9 runs (54 to 55 atoms): 234 to 12,912 s each on 8 vCPUs (AMD EPYC, Intel Xeon).", "DD-RSH-CAM band edges of the host in our DFT code (6 atoms): 8 s on 16 vCPUs (AMD EPYC)."]}